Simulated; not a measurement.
{"formula": "MnPd3As2", "space_group": "P-1", "property": "orbital make-up of the electronic states", "method": {"name": "r²SCAN, with Löwdin's projections of the states", "program": "our DFT code", "known_error": "In our tests on 61 crystals, our DFT code and VASP agreed within 0.05 eV on a centre and 1 point on a share nine times in ten, but another choice of orbitals often changes a share by 10 to 60% of itself, and typically moves a centre by 0.1 eV, or by 0.3 for an early metal's d and 0.7 for a metal's p."}, "notes": ["Our DFT code projects the states on free atoms' orbitals, made orthogonal by Löwdin's method, and our own script averages over energy, so counts and shares are approximate.", "A shell's centre is the mean energy of the middle 80% of its filled states, over all its element's atoms, and its marks are the means around their 10% and 90% points. Its count includes its share of the bonds, so a formally empty shell has one too.", "Energies are from the Fermi level, and states are counted down to −12 eV, or −17 for As 4s and As 4p. A shell may have gaps between its marks, so its centre is a mean and needn't be a level. Weight in a distant band can pull a mark far out, and the centre too.", "Densities of states are of both spins, and are converged to about 5%, except beside narrow peaks and in dips. Those at the Fermi level are averaged over about 0.1 eV, so beside a steep edge they take in its tail.", "The rest of the states lies in shells that aren't named, such as most elements' outer s, or in no orbital, as between the atoms. Most metals' empty p shells aren't projected on, so their neighbours' counts and shares take in part of that weight.", "The remaining notes are on the crystal's structure and ground state.", "r²SCAN can give a metal moments that are too large, or that the real one lacks, and can choose the wrong order."], "values": {"filled_shells": {"Mn 3d": {"electrons_per_atom": 5.6, "centre_eV": -3.13, "lower_mark_eV": -5.1, "upper_mark_eV": -1.2}, "Pd 4d": {"electrons_per_atom": 9.2, "centre_eV": -3.18, "lower_mark_eV": -5.3, "upper_mark_eV": -1.4}, "As 4s": {"electrons_per_atom": 1.7, "centre_eV": -11.5, "lower_mark_eV": -12.7, "upper_mark_eV": -3.6}, "As 4p": {"electrons_per_atom": 3.6, "centre_eV": -4.3, "lower_mark_eV": -6.4, "upper_mark_eV": -0.8}}, "states_at_the_fermi_level_per_eV_per_atom": 0.53, "mean_states_per_eV_per_atom_in_ranges_from_the_fermi_level": {"−1.5 to 0 eV": 0.59, "−0.3 to 0 eV": 0.55, "0 to 0.3 eV": 0.46, "0 to 1.5 eV": 0.47}, "shares_at_the_fermi_level_percent": {"Pd 4d": 37, "As 4p": 32, "Mn 3d": 18, "As 4s": 4, "the rest": 8}, "states_at_the_fermi_level_per_eV_per_atom_of_its_element": {"Mn 3d": 0.56, "Pd 4d": 0.39, "As 4s": 0.068, "As 4p": 0.51}}, "structure": {"cell": {"a": 5.517, "b": 5.522, "c": 6.895, "alpha": 71.11, "beta": 71.21, "gamma": 85.35}, "sites": [["Mn", "2i", 0.0052, 0.2515, 0.4995], ["Pd", "2i", 0.1097, 0.3642, 0.8345], ["Pd", "2i", 0.3819, 0.1392, 0.156], ["Pd", "2i", 0.488, 0.745, 0.5148], ["As", "2i", 0.1294, 0.8894, 0.7801], ["As", "2i", 0.3613, 0.6177, 0.2222]], "relaxed_in": "r²SCAN", "starting_structure": "a calculated one from the Alexandria database"}, "ground_state": {"method": "r²SCAN", "program": "our DFT code", "energy_above_hull_meV_per_atom": 90, "magnetic_order": "antiferromagnetic"}, "notes_on_the_results": {"notes": ["Within 1.5 eV of the Fermi level the density of states, per eV and atom and averaged over about 0.1 eV, is highest (0.96) at the lower end of that range. Within 1.5 eV of the Fermi level it is lowest (0.40) at the upper end of that range.", "The remaining notes are on the crystal's structure and ground state.", "The crystal's relaxation began in space group Ibam with 12 atoms in the primitive cell, and didn't keep that symmetry."]}, "run_times": {"this_property": ["Our DFT code, r²SCAN single point with density of states (24 atoms, 180 k-points, 800-point k-mesh for the density of states, spin-polarised): 7.8 min on 16 vCPUs (Intel Xeon)."]}}